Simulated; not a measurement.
{"material": "amorphous SiO₂/largely crystalline HfO₂ with an oxide layer of 75% Gd and 25% Mg", "family": "dipole layers between amorphous silica and largely crystalline hafnia", "design": {"dopant": "Gd", "codopant": "Mg", "share": 25}, "added_cations_1e14_per_cm2": {"Gd": 5.44, "Mg": 1.81}, "method": "Learned potentials made this structure. NEP89 quenched the two films, and PET-MAD relaxed them, and then, with every mass set to 25 u, melted the middle of the stack at 5000 K, held it at 3200 K for 4.5 ps, cooled it to 1400 K in 9 ps and then to 100 K, and relaxed it. r²SCAN in VASP at 420 eV (PAW, Γ point, dipole correction) then relaxed it for up to 12 steps, towards 0.12 eV/Å. Atoms tagged 0 stayed where the potentials put them, and those tagged 2 moved as one body. A threshold shift is the vacuum step of a blank, which is the same stack with a layer of HfO₂, less this stack's. The learned potential is poor for open 4f shells, so it melted Y in place of Gd, and only the DFT relaxation tells the two apart. There Gd is trivalent, with its 4f electrons held in the core, so their levels are left out of the gap. Our DFT code has no PAW file of Eu, Gd or Yb with 4f in the core, so VASP calculated these cells. The undoped ones are our DFT code's.", "check_against_measurements": "This method missed its check: for six elements, differences between mean shifts were 0.32 V off, where 0.25 was allowed and predicting no change gives 0.44. That supports a large change's direction, and not its size. The other quantities are unchecked. Measured with Gd alone, in other stacks: about −0.35 V from a cap of unknown dose, though +0.11 V without the gate's silicon overlayer (Caraveo-Frescas et al., Applied Physics Letters, 2012).", "limits": "There is no silicon channel, gate metal or fixed charge, and the layer was put at the interface by hand. The potentials have no explicit long-range electrostatics. PET-MAD's energies favour large dipoles more than r²SCAN's do, so it probably exaggerates differences between layers. The slab's free faces can set its gap. The melt's height is fixed by an assumed volume for each oxide, which the added thickness mostly repeats.", "note": "This is one small glass. Its step scatters from glass to glass by 0.6 to 1.2 V, depending on the layer, so only the mean of many is a prediction. A state's shares are of its weight inside VASP's PAW spheres, and another division would give other shares.", "zero_of_the_shifts": "The blank only adds HfO₂ to HfO₂, which should shift nothing, yet its vacuum step lies 0.26 ± 0.05 V from that of the stack with no layer, for an unknown cause. So the zero of these shifts is unsure by about that much, and those from the blank were mostly more negative than the measured ones.", "threshold_shift_of_all_cells_V": {"mean": -0.456, "standard_error": 0.075, "cells": 126, "mean_from_the_stack_with_no_layer": -0.186}, "r2SCAN": {"vacuum_step_hafnia_less_silica_eV": -2.171, "slab_gap_eV": 2.675, "highest_filled_state_shares": {"O": 0.96, "Si": 0.01, "Hf": 0.0, "Gd": 0.02, "Mg": 0.01}, "lowest_empty_state_shares": {"O": 0.16, "Si": 0.0, "Hf": 0.84, "Gd": 0.0, "Mg": 0.0}, "threshold_shift_V": 0.394, "largest_force_left_eV_per_angstrom": 0.11, "dopants": {"Gd": {"effective_coordination_number": 5.21, "oxygen_bond_angstrom": 2.309, "share_of_its_oxygens_on_Si": 0.56, "share_of_its_oxygens_on_Hf": 0.52}, "Mg": {"effective_coordination_number": 4.32, "oxygen_bond_angstrom": 2.023, "share_of_its_oxygens_on_Si": 0.56, "share_of_its_oxygens_on_Hf": 0.56}}, "Si_O_Si_bridges": 38, "oxygens_on_one_Si": 20, "O_O_bonds": 0}, "structure_from_the_learned_potentials": {"cell_angstrom": [10.5, 10.5, 29.0], "elements": "O O Si O Si Si Si O O O O Si O O O O O O O Si O Si O Si O Si Si O O Si O Si O O O O O Si O O Si O Si Si O O Si O O O O Si Si O O O Si O Si O O O O O O O O Si O Si Si O O O O O Hf O O Hf Hf Hf O O Hf O O O O O Hf O O Hf Hf Hf Hf O O O O O Hf O Hf O O O Hf O O O O O O O Hf Hf Hf Hf Hf O Hf Hf O O O O O O Hf O O Hf O O O Hf O O Hf O O O Gd Gd Gd Gd O O Mg O O O Gd Gd O O O Mg O O O", "tags": "1010111001001001011010101001001001000011101110100000010011100111011000101121211111112112222112121211112112212112222211111121211111112111122111111111111111111111111", "positions_angstrom": [[2.96, 1.67, 9.92], [4.858, 1.587, 7.491], [4.916, 6.779, 9.368], [4.294, 5.002, 6.569], [1.587, 2.582, 10.488], [4.367, 4.425, 13.37], [4.321, 9.341, 13.657], [9.667, 4.363, 5.973], [8.791, 8.791, 8.117], [2.075, 4.101, 10.831], [9.619, 6.216, 7.637], [8.195, 3.984, 6.594], [4.108, 5.649, 10.176], [8.882, 0.385, 5.022], [7.023, 5.058, 6.238], [0.292, 2.789, 9.448], [2.601, 3.229, 5.757], [5.12, 5.288, 14.545], [7.08, 1.398, 12.267], [2.325, 1.642, 5.858], [0.498, 8.996, 11.722], [7.65, 1.052, 5.868], [3.418, 10.335, 12.728], [9.894, 7.629, 8.373], [5.576, 7.911, 10.269], [5.708, 5.776, 6.826], [1.197, 8.036, 6.097], [10.479, 6.523, 12.592], [0.794, 8.129, 7.695], [0.125, 5.529, 6.543], [7.473, 8.978, 11.726], [8.999, 10.402, 8.122], [2.305, 1.253, 7.461], [3.24, 8.631, 14.629], [0.942, 1.291, 5.116], [7.701, 0.554, 7.42], [5.988, 5.991, 8.413], [3.509, 1.893, 8.368], [5.184, 8.291, 12.821], [0.898, 7.547, 14.912], [2.822, 5.497, 11.132], [0.524, 9.231, 5.245], [6.344, 7.839, 11.731], [5.708, 6.33, 15.625], [5.467, 3.76, 12.361], [8.339, 3.732, 8.191], [0.448, 7.428, 11.308], [3.242, 3.494, 8.378], [4.696, 9.592, 6.934], [5.389, 7.23, 6.164], [7.774, 2.646, 5.815], [4.857, 0.524, 6.233], [4.173, 8.086, 6.842], [8.433, 3.313, 10.745], [3.883, 7.493, 8.335], [3.593, 0.827, 5.249], [9.124, 2.767, 9.442], [9.167, 7.982, 17.049], [0.084, 6.275, 14.223], [1.544, 5.079, 7.203], [6.196, 0.616, 5.334], [1.172, 1.883, 11.864], [3.342, 5.476, 12.666], [10.008, 7.357, 9.967], [0.556, 6.672, 5.476], [9.039, 0.907, 9.469], [1.891, 6.8, 10.899], [10.387, 0.167, 5.602], [2.803, 8.039, 5.981], [2.924, 4.26, 6.972], [8.0, 2.298, 13.261], [10.269, 0.291, 7.212], [5.046, 2.6, 20.689], [8.413, 0.842, 21.184], [6.102, 4.429, 22.154], [6.56, 7.602, 15.143], [1.827, 6.175, 23.131], [5.096, 6.178, 20.71], [1.912, 2.912, 17.516], [1.328, 6.259, 19.378], [5.456, 6.251, 18.49], [2.629, 1.118, 16.825], [9.225, 4.75, 17.306], [8.385, 7.977, 21.133], [9.512, 0.927, 22.909], [9.326, 9.654, 19.263], [6.487, 8.248, 18.55], [6.1, 0.928, 22.162], [8.298, 2.676, 23.256], [3.157, 7.927, 23.092], [6.99, 6.181, 21.536], [7.845, 10.282, 16.22], [8.253, 3.915, 13.458], [1.827, 9.672, 23.135], [4.102, 7.908, 21.282], [6.991, 2.678, 21.536], [1.277, 2.494, 19.382], [8.296, 6.171, 23.251], [7.33, 5.966, 19.442], [1.389, 8.218, 18.835], [9.847, 6.409, 19.404], [7.143, 2.608, 17.051], [9.514, 4.427, 22.896], [9.822, 2.455, 19.013], [8.453, 8.305, 15.262], [3.153, 0.925, 23.082], [0.076, 2.669, 22.193], [6.296, 0.521, 18.288], [6.991, 9.679, 21.539], [8.476, 4.474, 21.226], [2.614, 6.178, 21.155], [8.296, 9.673, 23.262], [0.075, 6.174, 22.195], [0.074, 9.673, 22.204], [6.1, 7.929, 22.163], [0.787, 4.422, 23.969], [4.17, 4.406, 21.272], [3.785, 0.97, 21.116], [0.793, 9.836, 19.756], [9.049, 4.386, 19.216], [5.474, 2.56, 18.481], [9.501, 9.349, 13.954], [9.512, 7.927, 22.905], [8.518, 7.808, 18.833], [3.155, 4.429, 23.081], [1.733, 5.835, 17.538], [4.572, 1.889, 16.687], [2.57, 9.385, 21.199], [9.834, 2.961, 15.649], [4.52, 6.825, 16.674], [6.294, 0.947, 15.896], [5.038, 9.72, 20.622], [0.787, 0.927, 23.978], [8.202, 3.993, 15.677], [7.04, 2.271, 14.64], [6.564, 5.458, 16.741], [3.819, 1.066, 19.043], [1.826, 2.674, 23.129], [0.786, 7.921, 23.976], [1.557, 0.955, 20.712], [4.861, 9.576, 18.543], [0.649, 4.37, 19.782], [3.497, 9.719, 17.115], [2.666, 2.955, 21.152], [8.984, 10.326, 11.911], [4.833, 1.611, 12.69], [2.474, 7.713, 16.556], [8.521, 0.966, 18.145], [1.692, 0.902, 15.099], [4.005, 7.731, 19.136], [7.295, 4.575, 11.793], [1.109, 0.532, 18.204], [7.282, 2.948, 19.526], [4.626, 4.416, 18.911], [0.833, 2.684, 13.892], [1.322, 9.532, 13.738], [3.532, 3.087, 13.834], [9.057, 6.275, 14.836], [6.864, 6.372, 11.958], [0.651, 4.35, 16.611], [0.839, 4.884, 14.625], [5.289, 10.497, 14.411], [9.434, 1.56, 13.286]]}, "structure_after_r2SCAN": {"cell_angstrom": [10.5, 10.5, 29.0], "elements": "O O Si O Si Si Si O O O O Si O O O O O O O Si O Si O Si O Si Si O O Si O Si O O O O O Si O O Si O Si Si O O Si O O O O Si Si O O O Si O Si O O O O O O O O Si O Si Si O O O O O Hf O O Hf Hf Hf O O Hf O O O O O Hf O O Hf Hf Hf Hf O O O O O Hf O Hf O O O Hf O O O O O O O Hf Hf Hf Hf Hf O Hf Hf O O O O O O Hf O O Hf O O O Hf O O Hf O O O Gd Gd Gd Gd O O Mg O O O Gd Gd O O O Mg O O O", "tags": "1010111001001001011010101001001001000011101110100000010011100111011000101121211111112112222112121211112112212112222211111121211111112111122111111111111111111111111", "positions_angstrom": [[3.038, 1.669, 9.945], [4.858, 1.587, 7.491], [4.912, 6.77, 9.356], [4.294, 5.002, 6.569], [1.588, 2.549, 10.454], [4.406, 4.347, 13.23], [4.345, 9.302, 13.519], [9.667, 4.363, 5.973], [8.791, 8.791, 8.117], [2.085, 4.045, 10.858], [9.619, 6.216, 7.637], [8.195, 3.984, 6.594], [4.115, 5.622, 10.148], [8.882, 0.385, 5.022], [7.023, 5.058, 6.238], [0.319, 2.789, 9.4], [2.601, 3.229, 5.757], [5.198, 5.132, 14.431], [7.011, 1.419, 12.096], [2.325, 1.642, 5.858], [0.546, 8.947, 11.628], [7.65, 1.052, 5.868], [3.386, 10.21, 12.559], [9.894, 7.629, 8.373], [5.57, 7.926, 10.225], [5.708, 5.776, 6.826], [1.197, 8.036, 6.097], [10.509, 6.466, 12.522], [0.794, 8.129, 7.695], [0.125, 5.529, 6.543], [7.51, 8.996, 11.608], [8.999, 10.402, 8.122], [2.305, 1.253, 7.461], [3.315, 8.58, 14.535], [0.942, 1.291, 5.116], [7.701, 0.554, 7.42], [5.988, 5.991, 8.413], [3.509, 1.893, 8.368], [5.262, 8.259, 12.751], [0.971, 7.459, 14.814], [2.833, 5.461, 11.102], [0.524, 9.231, 5.245], [6.403, 7.84, 11.644], [5.755, 6.208, 15.49], [5.474, 3.767, 12.149], [8.339, 3.732, 8.191], [0.464, 7.375, 11.248], [3.242, 3.494, 8.378], [4.696, 9.592, 6.934], [5.389, 7.23, 6.164], [7.774, 2.646, 5.815], [4.857, 0.524, 6.233], [4.173, 8.086, 6.842], [8.487, 3.308, 10.738], [3.883, 7.493, 8.335], [3.593, 0.827, 5.249], [9.144, 2.765, 9.414], [9.184, 8.001, 16.901], [0.097, 6.222, 14.15], [1.544, 5.079, 7.203], [6.196, 0.616, 5.334], [1.158, 1.758, 11.771], [3.352, 5.448, 12.638], [9.981, 7.32, 9.952], [0.556, 6.672, 5.476], [9.056, 0.929, 9.45], [1.894, 6.74, 10.82], [10.387, 0.167, 5.602], [2.803, 8.039, 5.981], [2.924, 4.26, 6.972], [7.957, 2.288, 13.086], [10.269, 0.291, 7.212], [5.099, 2.475, 20.524], [8.455, 0.736, 21.012], [6.152, 4.309, 21.955], [6.571, 7.505, 15.028], [1.878, 6.055, 22.932], [5.139, 6.065, 20.55], [1.929, 2.801, 17.432], [1.323, 6.129, 19.257], [5.497, 6.133, 18.341], [2.658, 1.019, 16.744], [9.236, 4.648, 17.169], [8.436, 7.848, 20.954], [9.563, 0.806, 22.71], [9.342, 9.543, 19.13], [6.539, 8.14, 18.446], [6.151, 0.808, 21.962], [8.349, 2.556, 23.056], [3.207, 7.807, 22.893], [7.04, 6.061, 21.337], [7.733, 10.173, 15.98], [8.229, 3.901, 13.38], [1.878, 9.552, 22.935], [4.144, 7.791, 21.092], [7.041, 2.557, 21.337], [1.272, 2.374, 19.276], [8.347, 6.05, 23.052], [7.363, 5.846, 19.277], [1.408, 8.087, 18.778], [9.856, 6.28, 19.227], [7.12, 2.515, 16.899], [9.564, 4.307, 22.697], [9.836, 2.344, 18.858], [8.44, 8.269, 15.116], [3.203, 0.804, 22.883], [0.126, 2.548, 21.993], [6.338, 0.435, 18.177], [7.041, 9.558, 21.34], [8.514, 4.36, 21.053], [2.657, 6.064, 20.977], [8.346, 9.552, 23.062], [0.125, 6.054, 21.996], [0.125, 9.552, 22.005], [6.15, 7.808, 21.964], [0.838, 4.302, 23.769], [4.235, 4.281, 21.078], [3.848, 0.851, 20.944], [0.801, 9.723, 19.637], [9.075, 4.267, 19.06], [5.521, 2.45, 18.327], [9.54, 9.293, 13.858], [9.563, 7.807, 22.705], [8.564, 7.701, 18.674], [3.205, 4.308, 22.881], [1.755, 5.708, 17.44], [4.573, 1.808, 16.57], [2.623, 9.278, 21.028], [9.804, 2.806, 15.597], [4.563, 6.673, 16.544], [6.241, 0.913, 15.677], [5.074, 9.601, 20.464], [0.837, 0.807, 23.779], [8.185, 3.881, 15.561], [7.081, 2.216, 14.51], [6.622, 5.344, 16.612], [3.831, 0.946, 18.904], [1.876, 2.553, 22.93], [0.836, 7.801, 23.777], [1.56, 0.834, 20.597], [4.932, 9.479, 18.397], [0.665, 4.246, 19.665], [3.554, 9.64, 16.994], [2.72, 2.83, 20.976], [9.091, 10.294, 11.783], [4.74, 1.559, 12.281], [2.526, 7.61, 16.458], [8.61, 0.833, 17.839], [1.719, 0.849, 15.026], [4.061, 7.63, 18.96], [7.308, 4.584, 11.7], [1.128, 0.401, 18.082], [7.313, 2.886, 19.358], [4.663, 4.304, 18.787], [0.803, 2.606, 13.813], [1.376, 9.465, 13.654], [3.58, 2.981, 13.624], [9.074, 6.276, 14.743], [6.957, 6.387, 11.858], [0.661, 4.245, 16.523], [0.794, 4.797, 14.55], [5.256, 10.526, 14.202], [9.389, 1.545, 13.149]]}, "run_times": ["melt and quench of 2 cells with the learned potential PET-MAD, 64 runs (163 atoms): 2,871 to 4,697 s each on 4 vCPUs (AMD EPYC).", "r²SCAN relaxation in VASP, 126 runs (163 atoms): 988 to 4,144 s each on 16 vCPUs (AMD EPYC, Intel Xeon).", "HSE06 single point in VASP, 4 runs (163 atoms): 1,244 to 1,640 s each on 16 vCPUs (AMD EPYC, Intel Xeon)."]}